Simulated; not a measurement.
{"formula": "BaSr2CaRh", "space_group": "P4/mmm", "property": "electric field gradients and quadrupole couplings", "method": {"name": "r²SCAN", "program": "dft", "known_error": "These runs use the DFT code's usual PAW data, as the ground state did."}, "notes": ["The gradients are for atoms at rest. Vzz is the tensor's principal value of largest size. A coupling is the size of eQVzz/h, for the isotope's tabulated quadrupole moment Q (Stone, IAEA, INDC(NDS)-0833, 2021).", "The gradients are those of the magnetic state, whose order, uneven filling of the orbitals or slight distortion can give a site a gradient or an asymmetry that the structure's symmetry forbids. Where it makes a site's atoms differ, the largest is given. An NQR line leaves out the hyperfine field of that order, which would split it.", "The remaining notes are on the crystal's structure and ground state.", "r²SCAN can give a metal moments that are too large, or that the real one lacks, and can choose the wrong order."], "caution": "Some of these results are doubtful; see the notes after them.", "values": {"sites": {"Ba": {"Vzz_1e21_V_per_m2": 0.72, "asymmetry": 0.0, "Vzz_axis": "along c", "isotope": "137Ba", "quadrupole_coupling_size_MHz": 4.1, "highest_NQR_line_MHz": 2.05}, "Sr": {"Vzz_1e21_V_per_m2": -8.08, "asymmetry": 0.1, "isotope": "87Sr", "quadrupole_coupling_size_MHz": 59.6, "highest_NQR_line_MHz": 9.93}, "Ca": {"Vzz_1e21_V_per_m2": -3.97, "asymmetry": 0.0, "isotope": "43Ca", "quadrupole_coupling_size_MHz": 3.91, "highest_NQR_line_MHz": 0.839}, "Rh": {"Vzz_1e21_V_per_m2": 0.03}}}, "structure": {"cell": {"a": 6.008, "c": 5.765}, "sites": [["Ba", "1a", 0, 0, 0], ["Sr", "2e", 0, 0.5, 0.5], ["Ca", "1c", 0.5, 0.5, 0], ["Rh", "1d", 0.5, 0.5, 0.5]], "relaxed_in": "r²SCAN", "starting_structure": "a calculated one from the Alexandria database"}, "ground_state": {"method": "r²SCAN", "program": "dft", "energy_above_hull_meV_per_atom": 61, "magnetic_order": "ferromagnetic", "kind_of_order_is_decided_in_this_method": false}, "notes_on_the_results": {"notes": ["At Ba, a coarser mesh of k-points changes the gradient by 7%.", "At Sr, Ca and Rh, a coarser mesh of k-points may change the gradient by up to a quarter, or by 0.04 × 10²¹ V/m² where it is small.", "At Rh the asymmetry comes out as 0.00. Only Vzz is given as a value, and it shows only that the gradient is near zero, since in a metal so small a one may be mostly the k-mesh's noise.", "The remaining notes are on the crystal's structure and ground state.", "The magnetic order is undecided, since the lowest states are too close to rank with confidence."]}, "run_times": {"this_property": ["r²SCAN single point with electric field gradients (5 atoms, 1,936 k-points, spin-polarised): 3.3 min on 4 vCPUs (Intel Xeon).", "r²SCAN single point with electric field gradients on a coarser k-mesh as a check (5 atoms, 896 k-points, spin-polarised): 2.1 min on 4 vCPUs (Intel Xeon).", "Together these used 22 vCPU-minutes."]}}